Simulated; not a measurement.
{"material": "amorphous Hf₅₀Al₂₈Si₂₂ oxide", "nominal_atomic_percent": {"Al": 9.79, "Hf": 17.48, "O": 65.03, "Si": 7.69}, "how_its_cells_were_made": "The learned potential PET-MAD-S 1.6 cooled 6 melts of about 102 atoms (starting temperature 4100 to 4400 K) at 90 to 97 K/ps, with its pressure corrected to DFT's, to 45% of their starting temperature, and then to 300 K in a few ps. VASP, in r²SCAN+rVV10 without spin, then relaxed each glass's atoms and volume at 0 K. Springs kept the hot anions from pairing. So fast a quench leaves more disorder than a real glass has, and the composition may really crystallise or unmix.", "cell": "Number 3 of 6. One cell's values scatter about the glass's.", "atoms_in_the_cell": {"Al": 10, "Hf": 18, "O": 67, "Si": 8}, "structure": {"method": "A learned potential's quench, last relaxed in r²SCAN+rVV10 by our DFT code.", "cubic_cell_side_angstrom": 10.808, "positions_angstrom": {"Al": [[0.17, 7.64, 1.41], [2.6, 4.63, 3.66], [6.68, 8.22, 7.84], [0.98, 10.53, 1.26], [0.45, 3.77, 9.13], [7.91, 9.76, 5.4], [10.48, 8.69, 3.74], [2.64, 5.77, 0.31], [2.9, 6.01, 5.88], [5.74, 5.84, 0.86]], "Hf": [[6.24, 9.99, 10.23], [5.06, 10.67, 6.13], [3.43, 8.77, 1.03], [1.48, 0.12, 9.35], [3.8, 7.93, 8.43], [6.17, 9.99, 2.57], [5.26, 5.03, 8.54], [5.77, 2.46, 0.38], [5.0, 6.89, 3.42], [1.35, 8.98, 6.64], [9.44, 9.19, 9.57], [8.68, 6.1, 10.17], [1.85, 2.95, 1.25], [4.52, 2.38, 3.28], [8.08, 6.43, 2.62], [9.29, 1.54, 9.96], [2.62, 10.17, 4.08], [8.46, 4.31, 7.53]], "O": [[2.36, 2.83, 3.22], [5.47, 6.99, 7.78], [1.84, 9.53, 10.73], [1.66, 4.81, 5.31], [4.15, 5.02, 6.67], [2.41, 4.9, 1.9], [7.34, 5.4, 8.83], [1.3, 8.71, 4.5], [1.63, 4.32, 10.35], [9.81, 0.67, 5.93], [10.47, 2.76, 1.07], [4.58, 8.64, 10.11], [4.28, 6.75, 1.28], [6.07, 1.51, 2.24], [1.68, 1.18, 0.45], [6.41, 4.2, 6.87], [8.84, 5.85, 6.43], [5.8, 6.06, 5.03], [8.23, 10.79, 9.33], [0.01, 9.77, 8.22], [3.6, 6.14, 9.52], [6.31, 3.33, 4.46], [6.78, 7.94, 3.0], [10.04, 7.1, 2.87], [9.04, 9.48, 4.19], [7.4, 0.44, 6.36], [7.25, 6.69, 0.62], [5.68, 4.47, 10.62], [7.42, 9.88, 1.04], [2.51, 10.23, 2.14], [7.47, 8.38, 9.38], [3.99, 2.69, 1.28], [8.31, 5.1, 4.06], [5.88, 1.09, 9.89], [2.32, 3.04, 7.24], [9.82, 7.63, 0.11], [0.74, 0.5, 3.66], [5.56, 9.57, 7.81], [0.49, 2.58, 5.31], [2.38, 7.19, 7.0], [7.97, 8.38, 6.63], [3.57, 9.41, 5.81], [9.58, 4.37, 9.45], [4.22, 0.69, 4.23], [1.54, 0.17, 5.99], [4.57, 1.69, 6.7], [4.15, 4.03, 4.44], [1.75, 7.2, 0.85], [4.28, 8.81, 3.07], [8.57, 2.81, 2.96], [8.63, 2.22, 7.99], [4.92, 10.21, 1.04], [10.35, 10.74, 10.72], [3.05, 1.1, 8.8], [8.0, 2.61, 0.4], [8.52, 2.96, 5.66], [4.44, 3.26, 8.83], [3.16, 6.35, 4.16], [9.54, 7.26, 8.48], [8.95, 4.96, 1.27], [6.11, 5.38, 2.49], [10.48, 7.95, 6.09], [0.11, 9.25, 2.08], [6.31, 9.9, 4.68], [0.26, 1.99, 9.12], [2.51, 9.44, 8.26], [0.08, 4.2, 7.4]], "Si": [[9.03, 3.34, 1.49], [3.62, 2.26, 7.87], [8.56, 1.52, 6.52], [7.9, 3.58, 4.23], [0.41, 0.99, 5.15], [1.15, 3.63, 6.31], [5.4, 4.55, 5.53], [9.28, 7.31, 6.88]]}}, "density": {"method": "The volume that VASP's r²SCAN+rVV10 gave after the learned potential's quench.", "known_error": "It was 4% from the measured density (root mean square) in 45 oxide glasses and dense films.", "g_per_cm3": 6.29}, "thermal_conductivity": {"method": "Calculated by the harmonic theory of Allen and Feldman, in r²SCAN+rVV10 without spin, by our plane-wave PAW DFT code. That relaxed the cell's atoms again at its volume, to 0.003 eV/Å, and found its force constants by perturbation theory, at 500 eV and Γ. They were interpolated to 4×4×4 wavevectors, with the long-ranged forces of the Born charges. A mode's diffusivity sums its couplings to the others by the heat flux, and we gave that sum's delta function a Gaussian's standard deviation of 1.3 meV, which is four spacings of the lower half of the modes. The modes have Bose–Einstein statistics, and the structure is frozen at every temperature. Anharmonicity, the long free paths of sound waves, any electrons' heat and a film's interfaces are left out.", "known_error": "It usually reads low, and it failed its check on films. For about 55 bulk oxide glasses at room temperature, it gave a median 0.8 of the measured value, and 0.65 to 1.1 for eight in ten. About a quarter of those were measured as diffusivities, which we multiplied by our own heat capacities. For 19 oxide and nitride films the median was 0.8 too, but that range was 0.5 to 1.6, and it predicted the changes between one laboratory's films no better than assuming none. In–Zn and In–Ga–Zn oxides read 0.45 to 0.75, and no oxide of Hf or Zr could be checked. Other temperatures are nearly unchecked, and the cold values can be much lower still, as Si₃N₄'s was at 100 K.", "at_300_k_w_per_m_k": 0.739, "along_x_y_and_z_at_300_k_w_per_m_k": [0.753, 0.681, 0.782], "by_temperature_w_per_m_k": {"100 K": 0.342, "150 K": 0.483, "200 K": 0.594, "250 K": 0.677, "300 K": 0.739, "400 K": 0.819, "500 K": 0.866, "600 K": 0.895}}, "dielectric_response": {"method": "Perturbation theory in r²SCAN+rVV10 by our DFT code, on a shifted 2×2×2 mesh, with the ions' part from the harmonic modes at Γ. One soft mode can dominate that part in a cell.", "known_error": "These weren't themselves checked against measurements. In 356 oxide cells both constants were a median 2% above those of a method in VASP, whose static constant erred by about 25% against measured oxides. That one was 1.6 to 1.8 times too high for five of nine films with much La or Zr, and only 0.4 to 0.6 of the four highest measured constants, those of Nb₂O₅, SrTa₂O₆, LaLuO₃ and a bismuth borate.", "electronic_dielectric_constant": 3.43, "static_dielectric_constant": 12.5, "mean_born_charges_e": {"Al": 2.85, "Hf": 4.62, "O": -2.09, "Si": 3.52}}, "run_times": ["r²SCAN+rVV10 relaxation, perturbation theory with a field and Allen–Feldman sums in our DFT code (103 atoms): 731 s on 16 vCPUs (AMD EPYC)."]}